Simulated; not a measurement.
{"formula": "Ba2AlSbO6", "space_group": "Fm-3m", "property": "surface energy and band edges", "of": {"face": "(1 0 0)", "terminations": ["AlSbO4, with Ba2O2 at 1.99 Å beneath it as cut", "Ba2O2, with AlSbO4 at 1.99 Å beneath it as cut"]}, "method": {"name": "r²SCAN on a slab, with HSE06 for the band edges that are marked so", "program": "dft", "known_error": "In our tests on ten faces, ionisation energies were on average 0.4 eV off in HSE06 and 0.8 in r²SCAN, and up to 1.1 and 1.7 too low (MgO), and seven faces' affinities 0.3 and 0.4 eV off on average, and up to 0.9 and 1.2; the surface energy is untested."}, "notes": ["The band edges are the crystal's own, and leave out the face's states in the gap, which either side may hold.", "The cut breaks 25.2 Ba–O (2.82 Å), 3.1 Al–O (1.97 Å) and 3.1 Sb–O (2.01 Å) bonds per nm², for the two new faces together.", "The slab's two sides differ, so its energy and stress are their means, and any pair of numbers is in the order of the terminations.", "The slab is bare and stoichiometric. A learned potential (PET-OMat) chose its cut and starting positions, from which r²SCAN relaxed it, with its middle held. A reconstruction may have been missed.", "The values leave out spin–orbit coupling.", "The remaining notes are on the crystal's structure and ground state.", "The gap in r²SCAN is typically 20 to 30% too narrow, by our tests."], "values": {"mean_surface_energy_J_per_m2": 1.25, "ionisation_energy_eV": [6.64, 3.42], "electron_affinity_eV": [4.34, 1.12], "ionisation_energy_hse06_eV": [7.32, 4.15], "electron_affinity_hse06_eV": [4.05, 0.88], "filled_surface_states_above_valence_top_eV": 0.67, "empty_surface_states_below_conduction_bottom_eV": 0.8, "mean_tensile_surface_stress_averaged_over_directions_N_per_m": 2.7, "outer_atoms_move_out_from_slab_middle_A": [{"Al": -0.14, "Sb": -0.06, "O": 0.0}, {"O": -0.03, "Ba": -0.04}]}, "structure": {"cell": {"a": 7.971}, "sites": [["Ba", "8c", 0.25, 0.25, 0.25], ["Al", "4a", 0, 0, 0], ["Sb", "4b", 0.5, 0.5, 0.5], ["O", "24e", 0.2477, 0, 0]], "relaxed_in": "r²SCAN", "starting_structure": "a calculated one from the Alexandria database", "slab": {"atoms": 50, "thickness_A": 19.9, "surface_cell": {"a": 5.64, "b": 5.64, "gamma": 90.0}}}, "ground_state": {"method": "r²SCAN", "program": "dft", "energy_above_hull_meV_per_atom": 14, "magnetic_order": "none"}, "notes_on_the_results": {"notes": ["Another cut of this face gives 1.29 J/m².", "The remaining notes are on the crystal's structure and ground state.", "Another structure of this formula, one from our own calculations in space group R-3m, lies 9 meV per atom below the crystal."]}, "run_times": {"this_property": ["The learned potential PET-OMat, first guess at the structure, which DFT may not use (10 atoms): 9 s on 4 vCPUs (AMD EPYC).", "The learned potential PET-OMat, screening and relaxations of candidate slabs, 3 runs (at most 128 atoms): from 37 s (1 face) to 5.5 min (8 faces) on 16 vCPUs (AMD EPYC), summing to 8.3 min.", "r²SCAN relaxation in a fixed cell, 8 runs (cell with vacuum): from 10 s (50 atoms, 9 k-points, 6 steps) to 76 s (160 atoms, 3 k-points, 7 steps) on 16 vCPUs (AMD EPYC), summing to 4.6 min.", "r²SCAN single point, 8 runs (cell with vacuum): from 16 s (50 atoms, 25 k-points) to 2.1 min (160 atoms, 8 k-points) on 16 vCPUs (AMD EPYC), summing to 5.3 min.", "r²SCAN single point, 9 runs: from 11 s (10 atoms, 112 k-points) to 53 s (50 atoms, 16 k-points, cell with vacuum) on 4 vCPUs (AMD EPYC), summing to 3.9 min.", "r²SCAN single point with band energies, 4 runs (cell with vacuum): from 35 s (50 atoms, 25 k-points, bands at 17 k-points) to 3.8 min (160 atoms, 8 k-points, bands at 13 k-points) on 16 vCPUs (AMD EPYC), summing to 6.3 min.", "r²SCAN single point with band energies (10 atoms, 4×4×4 k-mesh, bands at 1 k-point): 6 s on 4 vCPUs (AMD EPYC).", "HSE06 single point (10 atoms, 4×4×4 k-mesh): 8 s on 16 vCPUs (AMD EPYC).", "HSE06 single point, 4 runs (cell with vacuum): from 24 s (30 atoms, 9 k-points) to 3.1 min (100 atoms, 3 k-points) on 16 vCPUs (AMD EPYC), summing to 5.3 min.", "Together these used 8.3 vCPU-hours.", "These runs were for 4 cuts of its faces together."]}}